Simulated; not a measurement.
{"formula": "BaZrGe3O9", "space_group": "P-6c2", "property": "phonon spectrum", "method": {"name": "harmonic phonons by finite displacements in r²SCAN", "program": "Our DFT code for the forces and phonopy 4.13 for the interpolation, with our own scripts for the force constants and sums", "known_error": "In our tests of r²SCAN, 11 of 136 crystals with a measured structure had an imaginary mode, and in 7 crystals whose lowest mode was at 20i to 73i cm⁻¹, VASP's lay within 9 cm⁻¹ of it."}, "notes": ["The LO–TO splitting is from Born charges and ε∞ found by perturbation theory in our DFT code with r²SCAN.", "The zone's boundary is listed only where a wave doubles the cell.", "A negative frequency is an imaginary one.", "The remaining notes are on the crystal's structure and ground state.", "The gap in r²SCAN is typically 20 to 30% too narrow, by our tests."], "caution": "Some of these results are doubtful; see the notes after them.", "structure": {"cell": {"a": 6.947, "c": 10.492}, "sites": [["Ba", "2a", 0, 0, 0], ["Zr", "2c", "1/3", "2/3", 0], ["Ge", "6k", 0.4386, 0.0428, 0.25], ["O", "6k", 0.4021, 0.2772, 0.25], ["O", "12l", 0.0979, 0.4059, 0.1118]], "relaxed_in": "r²SCAN", "starting_structure": "a calculated one from the Open Quantum Materials Database"}, "values": {"has_imaginary_modes": true, "most_imaginary_frequency_cm-1": -11, "most_imaginary_at": "K", "highest_frequency_cm-1": 922, "optical_frequencies_at_gamma_cm-1": [55, 56, 64, 64, 94, 94, 102, 102, 108, 108, 108, 108, 130, 130, 136, 139, 139, 154, 154, 162, 171, 171, 175, 175, 201, 201, 212, 221, 232, 232, 235, 236, 245, 272, 272, 275, 275, 292, 303, 303, 320, 320, 340, 372, 372, 376, 379, 388, 388, 398, 398, 409, 409, 413, 423, 466, 480, 506, 506, 539, 539, 541, 541, 740, 760, 760, 765, 765, 778, 778, 788, 788, 819, 822, 856, 894, 894, 896, 896, 896, 922], "frequencies_at_zone_boundary_cm-1": {"M": [12, 41, 44, 54, 64, 66, 79, 82, 84, 92, 101, 106, 108, 117, 121, 127, 131, 135, 136, 140, 147, 158, 160, 162, 173, 178, 186, 187, 194, 206, 214, 214, 216, 226, 254, 261, 277, 282, 283, 296, 303, 304, 315, 322, 334, 338, 350, 357, 375, 395, 396, 398, 407, 412, 415, 419, 429, 442, 442, 462, 509, 509, 533, 540, 546, 574, 740, 745, 760, 765, 765, 779, 788, 792, 818, 819, 847, 856, 886, 898, 899, 905, 906, 915], "L": [41, 41, 54, 54, 72, 72, 83, 83, 96, 96, 97, 97, 113, 113, 120, 120, 131, 131, 139, 139, 152, 152, 153, 153, 169, 169, 188, 188, 198, 198, 217, 217, 246, 246, 254, 254, 271, 271, 280, 280, 310, 310, 316, 316, 342, 342, 351, 351, 381, 381, 397, 397, 406, 406, 418, 418, 441, 441, 452, 452, 509, 509, 536, 536, 559, 559, 743, 743, 762, 762, 775, 775, 786, 786, 819, 819, 854, 854, 896, 896, 898, 898, 910, 910], "A": [47, 47, 47, 47, 59, 59, 89, 89, 89, 89, 98, 98, 113, 113, 113, 113, 141, 141, 148, 148, 148, 148, 168, 168, 170, 170, 170, 170, 214, 214, 214, 214, 237, 237, 274, 274, 275, 275, 275, 275, 312, 312, 312, 312, 329, 329, 378, 378, 378, 378, 378, 378, 406, 406, 406, 406, 418, 418, 473, 473, 506, 506, 540, 540, 540, 540, 762, 762, 762, 762, 784, 784, 784, 784, 821, 821, 866, 866, 895, 895, 895, 895, 914, 914]}, "dispersion_cm-1": {"(ζ, 0, 0)": {"ζ = 0": [0, 0, 0, 55, 56, 64, 64, 94, 102, 102, 103, 108, 108, 108, 115, 130, 130, 136, 139, 139, 154, 154, 162, 171, 171, 175, 177, 201, 203, 212, 221, 232, 233, 235, 236, 245, 272, 275, 275, 279, 292, 303, 320, 320, 333, 340, 372, 376, 376, 379, 388, 398, 398, 409, 409, 413, 423, 428, 466, 480, 505, 506, 539, 539, 541, 576, 740, 761, 765, 765, 778, 778, 788, 788, 819, 822, 834, 856, 894, 896, 896, 896, 915, 922], "ζ = 1/4*": [32, 38, 45, 57, 58, 60, 71, 90, 96, 97, 99, 103, 106, 113, 115, 122, 125, 135, 137, 145, 149, 155, 155, 168, 181, 181, 185, 186, 196, 213, 214, 215, 225, 228, 248, 257, 275, 279, 289, 290, 299, 301, 309, 318, 334, 339, 361, 363, 382, 389, 391, 397, 402, 411, 411, 422, 425, 428, 455, 473, 507, 507, 538, 540, 543, 574, 740, 757, 763, 765, 765, 778, 788, 790, 820, 820, 840, 857, 892, 896, 897, 902, 914, 915], "ζ = 1/2": [12, 41, 44, 54, 64, 66, 79, 82, 84, 92, 101, 106, 108, 117, 121, 127, 131, 135, 136, 140, 147, 158, 160, 162, 173, 178, 186, 187, 194, 206, 214, 214, 216, 226, 254, 261, 277, 282, 283, 296, 303, 304, 315, 322, 334, 338, 350, 357, 375, 395, 396, 398, 407, 412, 415, 419, 429, 442, 442, 462, 509, 509, 533, 540, 546, 574, 740, 745, 760, 765, 765, 779, 788, 792, 818, 819, 847, 856, 886, 898, 899, 905, 906, 915]}, "(ζ, ζ, 0)": {"ζ = 0": [0, 0, 0, 55, 56, 64, 64, 94, 102, 102, 103, 108, 108, 108, 115, 130, 130, 136, 139, 139, 154, 154, 162, 171, 171, 175, 177, 201, 203, 212, 221, 232, 233, 235, 236, 245, 272, 275, 275, 279, 292, 303, 320, 320, 333, 340, 372, 376, 376, 379, 388, 398, 398, 409, 409, 413, 423, 428, 466, 480, 505, 506, 539, 539, 541, 576, 740, 761, 765, 765, 778, 778, 788, 788, 819, 822, 834, 856, 894, 896, 896, 896, 915, 922], "ζ = 1/3": [-11, 35, 53, 61, 72, 74, 76, 79, 84, 86, 100, 103, 104, 111, 120, 125, 129, 132, 136, 144, 149, 162, 162, 166, 166, 185, 187, 190, 190, 193, 207, 217, 223, 228, 246, 272, 273, 282, 292, 296, 298, 307, 313, 331, 331, 334, 349, 352, 370, 394, 395, 403, 403, 419, 421, 423, 432, 439, 442, 455, 509, 512, 529, 540, 547, 573, 740, 742, 759, 765, 765, 778, 788, 793, 818, 819, 852, 857, 880, 899, 904, 905, 907, 909], "ζ = 1/2": [12, 41, 44, 54, 64, 66, 79, 82, 84, 92, 101, 106, 108, 117, 121, 127, 131, 135, 136, 140, 147, 158, 160, 162, 173, 178, 186, 187, 194, 206, 214, 214, 216, 226, 254, 261, 277, 282, 283, 296, 303, 304, 315, 322, 334, 338, 350, 357, 375, 395, 396, 398, 407, 412, 415, 419, 429, 442, 442, 462, 509, 509, 533, 540, 546, 574, 740, 745, 760, 765, 765, 779, 788, 792, 818, 819, 847, 856, 886, 898, 899, 905, 906, 915]}, "(0, 0, ζ)": {"ζ = 0": [0, 0, 0, 55, 64, 64, 66, 94, 94, 102, 102, 108, 108, 108, 108, 130, 130, 136, 139, 140, 154, 154, 162, 171, 171, 175, 175, 201, 201, 212, 221, 232, 232, 235, 245, 272, 272, 275, 275, 288, 303, 303, 320, 320, 326, 340, 372, 372, 376, 379, 388, 388, 398, 398, 409, 409, 413, 423, 466, 480, 505, 506, 539, 539, 541, 541, 761, 761, 765, 765, 778, 778, 788, 788, 819, 822, 856, 885, 894, 894, 896, 896, 896, 922], "ζ = 1/4*": [24, 24, 47, 57, 61, 61, 68, 91, 91, 96, 96, 107, 107, 113, 113, 127, 140, 140, 140, 141, 152, 152, 162, 169, 169, 174, 174, 187, 204, 204, 225, 225, 230, 243, 252, 272, 272, 276, 276, 286, 305, 305, 318, 318, 326, 336, 373, 373, 376, 379, 384, 384, 402, 402, 409, 409, 414, 422, 468, 478, 506, 506, 539, 539, 541, 541, 761, 761, 764, 764, 780, 780, 787, 787, 820, 822, 858, 876, 894, 894, 896, 896, 904, 920], "ζ = 1/2": [47, 47, 47, 47, 59, 59, 89, 89, 89, 89, 98, 98, 113, 113, 113, 113, 141, 141, 148, 148, 148, 148, 168, 168, 170, 170, 170, 170, 214, 214, 214, 214, 237, 237, 274, 274, 275, 275, 275, 275, 312, 312, 312, 312, 329, 329, 378, 378, 378, 378, 378, 378, 406, 406, 406, 406, 418, 418, 473, 473, 506, 506, 540, 540, 540, 540, 762, 762, 762, 762, 784, 784, 784, 784, 821, 821, 866, 866, 895, 895, 895, 895, 914, 914]}}, "density_of_states": {"bin_width_cm-1": 50, "percent_of_modes": [3, 9, 12, 10, 6, 7, 7, 7, 8, 2, 6, 2, 0, 0, 2, 8, 3, 5, 4], "percent_imaginary": "<0.1"}, "mean_frequency_cm-1": null, "zero_point_energy_meV_per_atom": null, "vibrational_entropy_J_per_K_mol_atoms": null, "isochoric_heat_capacity_J_per_K_mol_atoms": null}, "measured": ["Measured: highest zone-centre phonon 908 cm⁻¹ (powder, Raman)."], "ground_state": {"method": "r²SCAN", "program": "our DFT code", "energy_above_hull_meV_per_atom": 12, "magnetic_order": "none"}, "notes_on_the_results": {"notes": ["The force constants are from frozen waves at 4 distinct wavevectors, on a superlattice that is at least 13 Å across. One more wave was calculated, where the interpolation was imaginary.", "There are imaginary modes at 1 of the 5 wavevectors that were calculated. The lowest calculated mode is 11i cm⁻¹ at K. It has 71% of its kinetic energy on Ba and 21% on O, and moves the atoms mostly along c. Ba moves furthest. So the crystal would probably distort at 0 K, unless zero-point motion prevents it. Heat can make such a structure stable, which harmonic phonons can't show.", "The optical frequencies at Γ are without the shift of the longitudinal modes, which takes none above the highest.", "The sums over the modes don't count as values, since they need every mode to be real. With every imaginary mode taken as a real one of the same size, the sums over the zone give a mean frequency of 379 cm⁻¹, a zero-point energy of 70.5 meV per atom, and at 298 K an entropy of 21.6 and a heat capacity of 18.5 J/(K·mol of atoms). The lowest gap in the spectrum runs from 480 to 505 cm⁻¹.", "The dispersion's lines are in the reciprocal axes of the conventional cell, and run from Γ up to the wave that doubles the primitive cell. A point with * is interpolated, which is least sure for the lowest branches, and can make a real mode imaginary. At ζ = 0 the longitudinal modes have their shift for that direction. Here the interpolation may well make the lowest modes too soft."]}, "run_times": {"this_property": ["Our DFT code, r²SCAN single point, 2 runs (28 atoms): 25 s (48 k-points) and 29 s (36 k-points) on 4 vCPUs (AMD EPYC).", "Our DFT code, r²SCAN single point, 87 runs: from 12 s (28 atoms, 48 k-points) to 47 s (84 atoms, 12 k-points) on 16 vCPUs, summing to 40 min.", "Our DFT code, r²SCAN DFPT permittivity and Born charges with their ground state (28 atoms, 48 k-points, further k-points of its own for the field's response): 56 s on 4 vCPUs (Intel Xeon 6975P-C).", "phonopy, phonon spectrum and thermal properties from given force constants (28 atoms): 7 s on 4 vCPUs (AMD EPYC).", "phonopy, phonon density of states from given force constants (28 atoms): 3 s on 4 vCPUs (AMD EPYC).", "phonopy, phonon dispersion from given force constants (28 atoms): 2 s on 4 vCPUs (AMD EPYC).", "Together these used 11 vCPU-hours."]}}